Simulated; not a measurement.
{"formula": "LaScNi2Si4", "space_group": "Amm2", "property": "electric field gradients and quadrupole couplings", "method": {"name": "r²SCAN", "program": "our DFT code", "known_error": "In our tests on 74 crystals, 83 quadrupole couplings of various elements lay typically 10% from the measured ones, and within 25% four times in five, though small ones can be far off."}, "notes": ["The gradients are for atoms at rest. Vzz is the tensor's principal value of largest size. A coupling is the size of eQVzz/h, for the isotope's tabulated quadrupole moment Q (Stone, IAEA, INDC(NDS)-0833, 2021). A site's number counts its element's sites in the structure's order."], "caution": "Some of these results are doubtful; see the notes after them.", "values": {"sites": {"La": {"Vzz_1e21_V_per_m2": 6.61, "asymmetry": 0.42, "isotope": "139La", "quadrupole_coupling_size_MHz": 32.9, "highest_NQR_line_MHz": 6.93}, "Sc": {"Vzz_1e21_V_per_m2": 0.76, "asymmetry": 0.67, "Vzz_axis": "along c", "isotope": "45Sc", "quadrupole_coupling_size_MHz": 4.06, "highest_NQR_line_MHz": 0.829}, "Ni1": {"Vzz_1e21_V_per_m2": 1.13, "asymmetry": 0.87, "isotope": "61Ni", "quadrupole_coupling_size_MHz": 4.43, "highest_NQR_line_MHz": 2.48}, "Ni2": {"Vzz_1e21_V_per_m2": -0.66, "asymmetry": 0.44, "isotope": "61Ni", "quadrupole_coupling_size_MHz": 2.59, "highest_NQR_line_MHz": 1.33}, "Si1": {"Vzz_1e21_V_per_m2": -3.61, "asymmetry": 0.14}, "Si2": {"Vzz_1e21_V_per_m2": -3.05, "asymmetry": 0.65}, "Si3": {"Vzz_1e21_V_per_m2": 1.35, "asymmetry": 0.16}, "Si4": {"Vzz_1e21_V_per_m2": -3.57, "asymmetry": 0.58}}}, "structure": {"cell": {"a": 3.971, "b": 4.025, "c": 16.41}, "sites": [["La", "2a", 0, 0, 0], ["Sc", "2b", 0.5, 0, 0.2137], ["Ni", "2a", 0, 0, 0.783], ["Ni", "2b", 0.5, 0, 0.4253], ["Si", "2a", 0, 0, 0.3509], ["Si", "2a", 0, 0, 0.6501], ["Si", "2b", 0.5, 0, 0.5709], ["Si", "2b", 0.5, 0, 0.8512]], "relaxed_in": "r²SCAN", "starting_structure": "a calculated one from the Open Quantum Materials Database"}, "ground_state": {"method": "r²SCAN", "program": "our DFT code", "energy_above_hull_meV_per_atom": 34, "magnetic_order": "none"}, "notes_on_the_results": {"notes": ["The gradient at Ni1 and Ni2 is less sure than the known error says. In our repeats of gradients over 0.3 × 10²¹ V/m² that passed our other checks, our DFT code's and VASP's sizes differed by over a quarter at 17 of 48 sites of Ni and 12 of 44 of Ir, against 4% of all others.", "At La, Ni1, Ni2, Si1, Si2, Si3 and Si4, a coarser mesh of k-points may change the gradient by up to a quarter, or by 0.04 × 10²¹ V/m² where it is small.", "Where the asymmetry is near 1, Vzz's sign and axis say little."]}, "run_times": {"this_property": ["Our DFT code, r²SCAN single point with electric field gradients, 2 runs (8 atoms): 23 s (1,440 k-points) and 37 s (3,072 k-points) on 16 vCPUs (AMD EPYC)."]}}